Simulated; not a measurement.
{"formula": "HgCd2Se2S", "space_group": "Cmc2_1", "property": "shifts of the vibrations at Γ with pressure", "method": {"name": "harmonic modes at Γ, from force constants by displacements in r²SCAN+rVV10, in cells with 2% less and more volume, with the shape and atoms relaxed", "program": "The DFT code, with our own scripts for the modes and their slopes", "known_error": "In our tests on 14 insulators without moments, half of 62 measured slopes, all under 10 cm⁻¹ per GPa, were met within 0.4, and nine in ten within 1.1."}, "notes": ["A Grüneisen parameter is −d ln ν/d ln V, and a slope is that times the frequency over the bulk modulus, both at zero pressure and 0 K.", "Under 50 cm⁻¹ neither a Grüneisen parameter nor a slope counts as a value, since a small error in the forces can change them much.", "In our tests, two codes' Grüneisen parameters differed by up to 0.15 for lines above 170 cm⁻¹, and mostly by up to 0.4 for those from 90 to 150, and none under 90 was compared. For a line near 90 cm⁻¹ that pressure softens fast, they were −5.9 and −4.4.", "Polar modes are taken at their transverse frequencies.", "The values leave out spin–orbit coupling.", "The remaining notes are on the crystal's structure and ground state.", "Without spin–orbit coupling, a narrow gap in r²SCAN+rVV10 of a compound of Sb, Te, Hg or Tl can be too wide as well as too narrow."], "structure": {"cell": {"a": 12.792, "b": 7.381, "c": 6.971}, "sites": [["Hg", "4a", 0, 0.1589, 0], ["Cd", "8b", 0.162, 0.328, 0.4823], ["Se", "8b", 0.166, 0.3331, 0.8616], ["S", "4a", 0, 0.1644, 0.3664]], "relaxed_in": "r²SCAN+rVV10", "starting_structure": "a calculated one from the Alexandria database"}, "values": {"highest_mode_slope_cm-1_per_GPa": 7.8, "highest_mode_gruneisen_parameter": 1.59, "least_gruneisen_parameter_of_modes_from_50_cm-1": -1.4, "modes": [{"frequency_cm-1": 25, "symmetry": "A2", "allowed_in": "Raman", "gruneisen_parameter": null, "slope_cm-1_per_GPa": null, "kinetic_energy_and_motion": "Hg 57%, Cd 22%, Se 19%"}, {"frequency_cm-1": 25, "symmetry": "A1", "allowed_in": "Raman and infrared", "gruneisen_parameter": null, "slope_cm-1_per_GPa": null, "kinetic_energy_and_motion": "Hg 60%, Cd 23%"}, {"frequency_cm-1": 38, "symmetry": "B2", "allowed_in": "Raman and infrared", "gruneisen_parameter": null, "slope_cm-1_per_GPa": null, "kinetic_energy_and_motion": "Hg 67%, Cd 20%"}, {"frequency_cm-1": 38, "symmetry": "A1", "allowed_in": "Raman and infrared", "gruneisen_parameter": null, "slope_cm-1_per_GPa": null, "kinetic_energy_and_motion": "Hg 52%, Cd 31%, Se 15%"}, {"frequency_cm-1": 43, "symmetry": "B1", "allowed_in": "Raman and infrared", "gruneisen_parameter": null, "slope_cm-1_per_GPa": null, "kinetic_energy_and_motion": "Cd 45%, Hg 42%"}, {"frequency_cm-1": 47, "symmetry": "A2", "allowed_in": "Raman", "gruneisen_parameter": null, "slope_cm-1_per_GPa": null, "kinetic_energy_and_motion": "Cd 62%, Se 21%"}, {"frequency_cm-1": 48, "symmetry": "A1", "allowed_in": "Raman and infrared", "gruneisen_parameter": null, "slope_cm-1_per_GPa": null, "kinetic_energy_and_motion": "Cd 59%, Se 21%, Hg 20%"}, {"frequency_cm-1": 49, "symmetry": "B2", "allowed_in": "Raman and infrared", "gruneisen_parameter": null, "slope_cm-1_per_GPa": null, "kinetic_energy_and_motion": "Cd 43%, Hg 39%"}, {"frequency_cm-1": 52, "symmetry": "B1", "allowed_in": "Raman and infrared", "gruneisen_parameter": -1.4, "slope_cm-1_per_GPa": -1.3, "kinetic_energy_and_motion": "Cd 75%, Se 25%"}, {"frequency_cm-1": 55, "symmetry": "A2", "allowed_in": "Raman", "gruneisen_parameter": -1.1, "slope_cm-1_per_GPa": -1.1, "kinetic_energy_and_motion": "Cd 77%, Se 16%"}, {"frequency_cm-1": 106, "symmetry": "B2", "allowed_in": "Raman and infrared", "gruneisen_parameter": 1.0, "slope_cm-1_per_GPa": 1.9, "kinetic_energy_and_motion": "Cd 47%, Hg 38%"}, {"frequency_cm-1": 110, "symmetry": "A2", "allowed_in": "Raman", "gruneisen_parameter": 1.2, "slope_cm-1_per_GPa": 2.4, "kinetic_energy_and_motion": "Cd 70%, Hg 19%"}, {"frequency_cm-1": 110, "symmetry": "B1", "allowed_in": "Raman and infrared", "gruneisen_parameter": 1.2, "slope_cm-1_per_GPa": 2.4, "kinetic_energy_and_motion": "Cd 72%, Hg 18%"}, {"frequency_cm-1": 116, "symmetry": "A1", "allowed_in": "Raman and infrared", "gruneisen_parameter": 1.2, "slope_cm-1_per_GPa": 2.5, "kinetic_energy_and_motion": "Cd 73%, Hg 22%"}, {"frequency_cm-1": 116, "symmetry": "B2", "allowed_in": "Raman and infrared", "gruneisen_parameter": 1.0, "slope_cm-1_per_GPa": 2.1, "kinetic_energy_and_motion": "Cd 73%"}, {"frequency_cm-1": 159, "symmetry": "A2", "allowed_in": "Raman", "gruneisen_parameter": 1.8, "slope_cm-1_per_GPa": 5.2, "kinetic_energy_and_motion": "Se 80%"}, {"frequency_cm-1": 159, "symmetry": "A1", "allowed_in": "Raman and infrared", "gruneisen_parameter": 1.8, "slope_cm-1_per_GPa": 5.2, "kinetic_energy_and_motion": "Se 74%, Cd 20%"}, {"frequency_cm-1": 159, "symmetry": "B1", "allowed_in": "Raman and infrared", "gruneisen_parameter": 1.8, "slope_cm-1_per_GPa": 5.1, "kinetic_energy_and_motion": "Se 67%, Cd 26%"}, {"frequency_cm-1": 165, "symmetry": "B2", "allowed_in": "Raman and infrared", "gruneisen_parameter": 1.7, "slope_cm-1_per_GPa": 5.1, "kinetic_energy_and_motion": "Se 62%, Cd 33%"}, {"frequency_cm-1": 170, "symmetry": "A1", "allowed_in": "Raman and infrared", "gruneisen_parameter": 1.89, "slope_cm-1_per_GPa": 5.7, "kinetic_energy_and_motion": "Se 65%, Cd 29%"}, {"frequency_cm-1": 173, "symmetry": "B1", "allowed_in": "Raman and infrared", "gruneisen_parameter": 1.57, "slope_cm-1_per_GPa": 4.8, "kinetic_energy_and_motion": "Se 84%"}, {"frequency_cm-1": 176, "symmetry": "A2", "allowed_in": "Raman", "gruneisen_parameter": 1.67, "slope_cm-1_per_GPa": 5.2, "kinetic_energy_and_motion": "Se 78%, Cd 21%"}, {"frequency_cm-1": 181, "symmetry": "B2", "allowed_in": "Raman and infrared", "gruneisen_parameter": 1.64, "slope_cm-1_per_GPa": 5.3, "kinetic_energy_and_motion": "Se 76%, Cd 21%"}, {"frequency_cm-1": 185, "symmetry": "A2", "allowed_in": "Raman", "gruneisen_parameter": 1.83, "slope_cm-1_per_GPa": 6.0, "kinetic_energy_and_motion": "Se 75%, Cd 25%"}, {"frequency_cm-1": 186, "symmetry": "B2", "allowed_in": "Raman and infrared", "gruneisen_parameter": 1.78, "slope_cm-1_per_GPa": 5.9, "kinetic_energy_and_motion": "Se 78%, Cd 20%"}, {"frequency_cm-1": 187, "symmetry": "A1", "allowed_in": "Raman and infrared", "gruneisen_parameter": 1.77, "slope_cm-1_per_GPa": 5.9, "kinetic_energy_and_motion": "Se 76%, Cd 21%"}, {"frequency_cm-1": 188, "symmetry": "B1", "allowed_in": "Raman and infrared", "gruneisen_parameter": 1.83, "slope_cm-1_per_GPa": 6.1, "kinetic_energy_and_motion": "Se 77%, Cd 23%"}, {"frequency_cm-1": 239, "symmetry": "A1", "allowed_in": "Raman and infrared", "gruneisen_parameter": 2.04, "slope_cm-1_per_GPa": 8.7, "kinetic_energy_and_motion": "S 87%; stretches Hg–S"}, {"frequency_cm-1": 246, "symmetry": "B2", "allowed_in": "Raman and infrared", "gruneisen_parameter": 1.68, "slope_cm-1_per_GPa": 7.3, "kinetic_energy_and_motion": "S 89%; stretches Hg–S"}, {"frequency_cm-1": 267, "symmetry": "A1", "allowed_in": "Raman and infrared", "gruneisen_parameter": 1.58, "slope_cm-1_per_GPa": 7.5, "kinetic_energy_and_motion": "S 90%; stretches Hg–S and Cd–S"}, {"frequency_cm-1": 270, "symmetry": "A2", "allowed_in": "Raman", "gruneisen_parameter": 1.63, "slope_cm-1_per_GPa": 7.8, "kinetic_energy_and_motion": "S 88%; stretches Cd–S"}, {"frequency_cm-1": 271, "symmetry": "B2", "allowed_in": "Raman and infrared", "gruneisen_parameter": 1.79, "slope_cm-1_per_GPa": 8.6, "kinetic_energy_and_motion": "S 94%; stretches Hg–S"}, {"frequency_cm-1": 276, "symmetry": "B1", "allowed_in": "Raman and infrared", "gruneisen_parameter": 1.59, "slope_cm-1_per_GPa": 7.8, "kinetic_energy_and_motion": "S 86%; stretches Cd–S"}], "bulk_modulus_GPa": 56, "percent_change_of_axes_for_1_percent_of_volume": {"a": 0.35, "b": 0.35, "c": 0.3}}, "ground_state": {"method": "r²SCAN+rVV10", "program": "dft", "energy_above_hull_meV_per_atom": 29, "magnetic_order": "none"}, "notes_on_the_results": {"notes": ["A separate calculation of its harmonic spectrum, by frozen waves, found no imaginary mode at its own wavevectors."]}, "run_times": {"this_property": ["r²SCAN+rVV10 relaxation in a fixed cell, 6 runs (12 atoms, 120 k-points): from 17 s (1 step) to 39 s (5 steps) on 16 vCPUs (AMD EPYC), summing to 2.6 min.", "r²SCAN+rVV10 finite-difference Γ-point phonons with their ground state, 4 runs (12 atoms): from 6.5 min (120 k-points) to 36 min (504 k-points) on 16 vCPUs (Intel Xeon), summing to 87 min.", "Together these used 24 vCPU-hours."]}}